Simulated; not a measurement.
{"formula": "Bi8Te9", "space_group": "R-3m", "property": "surface energy and work function", "of": {"face": "(0 0 0 1)", "terminations": ["Te, with Bi at 1.70 Å, Te at 3.73 Å, Bi at 5.76 Å, Te at 7.47 Å, Te at 10.41 Å, Bi at 12.11 Å, Te at 14.14 Å, Bi at 16.16 Å, Te at 17.87 Å and Bi at 20.52 Å beneath it as cut", "Te, with Bi at 1.70 Å, Te at 3.73 Å, Bi at 5.75 Å, Te at 7.47 Å and Bi at 10.11 Å beneath it as cut"]}, "method": {"name": "r²SCAN+rVV10 on a slab", "program": "dft", "known_error": "In our r²SCAN tests, work functions were 0.2 eV too low on average and up to 0.7 (37 faces of 16 crystals), and five elements' mean surface energies within 21% of measurement; compounds' are untested."}, "notes": ["The surface stress is rough: in our test on one face of a metal, it went from 0.8 to 1.9 N/m with the mesh and the thickness.", "Layers, chains or molecules can stay where the learned potential left them, with forces under the limit, so the outer atoms' moves are unsure.", "The cut breaks no bond between nearest neighbours.", "The slab's two sides differ, so its energy and stress are their means, and any pair of numbers is in the order of the terminations.", "The slab is bare and stoichiometric. A learned potential (PET-OMat) chose its cut and starting positions, from which r²SCAN+rVV10 relaxed it, with its middle held. A reconstruction may have been missed, and no other thickness was tried.", "The values leave out spin–orbit coupling."], "caution": "The crystal's structure or ground state is in some doubt; see the notes after the results.", "structure": {"cell": {"a": 4.414, "c": 105.661}, "sites": [["Bi", "6c", 0, 0, 0.1176], ["Bi", "6c", 0, 0, 0.1745], ["Bi", "6c", 0, 0, 0.3526], ["Bi", "6c", 0, 0, 0.4126], ["Te", "3a", 0, 0, 0], ["Te", "6c", 0, 0, 0.0632], ["Te", "6c", 0, 0, 0.2348], ["Te", "6c", 0, 0, 0.298], ["Te", "6c", 0, 0, 0.4672]], "relaxed_in": "r²SCAN+rVV10", "starting_structure": "a calculated one from the Materials Project", "slab": {"atoms": 17, "thickness_A": 35.2, "surface_cell": {"a": 4.41, "b": 4.41, "gamma": 120.0}}}, "values": {"mean_surface_energy_J_per_m2": 0.16, "cleavage_energy_meV_per_A2": 19.5, "work_function_eV": [4.62, 4.6], "mean_tensile_surface_stress_averaged_over_directions_N_per_m": 0.2, "outer_atoms_move_out_from_slab_middle_A": [{"Te": -0.01}, {"Te": -0.01}]}, "ground_state": {"method": "r²SCAN+rVV10", "program": "dft", "energy_above_hull_meV_per_atom": 1, "magnetic_order": "none"}, "notes_on_the_results": {"notes": ["The remaining notes are on the crystal's structure and ground state.", "The ground state's bands, in r²SCAN+rVV10, touch or overlap only slightly, and that functional can close a real gap.", "Spin–orbit coupling takes the ground state's density of states at the Fermi level from 0.01 to 0.07 per eV per atom."]}, "run_times": {"this_property": ["The learned potential PET-OMat, first guess at the structure, which DFT may not use (17 atoms): 7 s on 4 vCPUs (Intel Xeon).", "The learned potential PET-OMat, screening and relaxations of candidate slabs, 2 runs: 2.9 min (at most 173 atoms, 1 face) and 10 min (at most 128 atoms, 15 faces) on 16 vCPUs (Intel Xeon).", "r²SCAN+rVV10 relaxation in a fixed cell (17 atoms, 81 k-points, cell with vacuum, 5 steps): 20 s on 16 vCPUs (AMD EPYC).", "r²SCAN+rVV10 single point, 2 runs (17 atoms): 22 s (169 k-points, cell with vacuum) and 33 s (338 k-points) on 16 vCPUs (AMD EPYC).", "Together these used 3.9 vCPU-hours."]}}